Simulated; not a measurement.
{"formula": "Sc2FeGeC", "space_group": "P4/mmm", "property": "magnetocrystalline anisotropy and orbital moments", "method": {"name": "r²SCAN with spin–orbit coupling, in the projected form, by second variation, summed by tetrahedra", "program": "dft", "known_error": "On 20 ferromagnetic metals in our tests, given their measured structures and orders, it had the measured easy direction for 16 and the anisotropy constant within a factor of two for 10, but another order can reverse its sign. r²SCAN has no unique form for spins that can tilt. On 60 random magnets with small cells, in the DFT code but with smearing, older PAW data and coarser k-meshes, the spin–orbit part in its multicollinear form, which we trust less, differed from the projected form's by a median of 21%, and had the other sign for 6. In the projected form, second variation came within 10% of self-consistent runs for 56 of the 58 of those that had both."}, "notes": ["The anisotropy is for 0 K, and includes the dipolar energy. We haven't tested the orbital moments against measurements.", "The remaining notes are on the crystal's structure and ground state.", "r²SCAN puts the magnetic metals Cr, Fe and Co too low in energy beside many of their compounds, so one that has been made can seem unstable, most of all where that element is among its competing phases.", "r²SCAN can give a metal moments that are too large, or that the real one lacks, and can choose the wrong order."], "structure": {"cell": {"a": 4.517, "c": 3.787}, "sites": [["Sc", "2e", 0, 0.5, 0.5], ["Fe", "1a", 0, 0, 0], ["Ge", "1c", 0.5, 0.5, 0], ["C", "1b", 0, 0, 0.5]], "relaxed_in": "r²SCAN", "starting_structure": "a calculated one from the Alexandria database"}, "values": {"anisotropy_constant_MJ_per_m3": 0.57, "anisotropy_energy_meV_per_magnetic_atom": 0.28, "easy_axis": "c", "hard_axis": "a", "direction_is_clear_of_the_k_point_error": true, "orbital_moments_μB": {"spins along c": {"Fe": 0.058}, "spins along b": {"Fe": 0.033}}}, "ground_state": {"method": "r²SCAN", "program": "dft", "energy_above_hull_meV_per_atom": 28, "magnetic_order": "antiferromagnetic"}, "notes_on_the_results": {"notes": ["In the calculated order, spins are opposed in all of the Fe–Fe pairs at 3.79 Å and in half at 4.52 Å. The real crystal's pattern can be another.", "Spin–orbit coupling is added to the collinear state by second variation. In r²SCAN the spin moments within atomic spheres are Fe ±2.33 μB.", "The easiest direction is c. Spins along b cost 0.277 meV per magnetic atom more, and along a, the hardest, 0.351. The barrier between the first two is K = 0.57 MJ/m³. The order has less symmetry than the crystal, and this is for the domain whose spins are reversed by the shortest step along b and kept by that along a.", "In meV per magnetic atom, the energy along b less that along c is made of +0.285 from spin–orbit coupling in second variation with smearing, +0.000 from removing the smearing and −0.009 from the dipolar fields between the atoms (without a sample's shape). Half the change in each element's spin–orbit energy is Sc +0.011, Fe +0.279, Ge −0.006, C −0.004. That splits what two elements cause together equally between them, and would add up to the first part if second order were exact.", "Orbital moments are means over a site's atoms, projected on orthogonalised (Löwdin) atomic orbitals, in second variation, and positive where parallel to the atom's spin.", "The dipolar part is summed over the spin density of the run without spin–orbit coupling. It leaves out each atom's field on itself, taking an atom to be all the points that lie nearest to it. With touching spheres as the atoms, it would be −0.021 meV per magnetic atom, in place of −0.009.", "In its projected form, r²SCAN sees the spin density only along the direction that is being tested, so a tilt of the spins away from that direction has no exchange field.", "The finest k-mesh has 2,000 points. The directions' energies are summed on it by tetrahedra, which have no smearing but converge more slowly with the k-mesh. The density, the spin and orbital moments and the elements' shares have a Gaussian smearing of 0.1 eV. The PAW data and the cutoff, of 561 eV, are the defaults of the DFT code."]}, "run_times": {"this_property": ["r²SCAN single point (10 atoms, 250 k-points, spin-polarised): 17 s on 4 vCPUs (AMD EPYC).", "NumPy and SciPy, dipolar sum over the spin density: 4 s on 4 vCPUs (AMD EPYC).", "r²SCAN single point with force-theorem magnetic anisotropy, continued from the converged state (10 atoms, 250 k-points, 2,000-point k-mesh for the non-self-consistent bands, spin-polarised): 2.6 min on 4 vCPUs (AMD EPYC).", "Together these used 12 vCPU-minutes."]}}